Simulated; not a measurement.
{"material": "amorphous Al₇₃Hf₂₇ oxynitride with 17% N", "nominal_atomic_percent": {"Al": 29.12, "Hf": 10.77, "N": 10.22, "O": 49.89}, "how_its_cells_were_made": "The learned potential PET-MAD-S 1.6 cooled 6 melts of about 98 atoms (starting temperature 3900 to 4400 K) at 86 to 97 K/ps, with its pressure corrected to DFT's, to 45% of their starting temperature, and then to 300 K in a few ps. VASP, in r²SCAN+rVV10 without spin, then relaxed each glass's atoms and volume at 0 K. Springs kept the hot anions from pairing. So fast a quench leaves more disorder than a real glass has, and the composition may really crystallise or unmix.", "cell": "Number 3 of 6. One cell's values scatter about the glass's.", "atoms_in_the_cell": {"Al": 28, "Hf": 11, "N": 10, "O": 49}, "structure": {"method": "A learned potential's quench, last relaxed in r²SCAN+rVV10 by our DFT code.", "cubic_cell_side_angstrom": 10.433, "positions_angstrom": {"Al": [[7.93, 9.65, 8.74], [5.55, 3.17, 9.97], [3.2, 2.56, 1.34], [3.13, 8.09, 1.4], [3.74, 0.19, 2.98], [1.8, 10.26, 0.62], [0.32, 8.97, 3.24], [9.8, 2.95, 6.56], [10.07, 7.25, 8.51], [5.45, 7.71, 2.5], [9.81, 1.59, 9.45], [2.28, 4.28, 6.11], [8.44, 6.95, 5.67], [10.17, 4.2, 9.48], [2.71, 4.51, 9.56], [7.24, 2.37, 8.05], [6.0, 7.76, 7.38], [6.13, 2.69, 2.38], [7.53, 5.6, 0.75], [9.78, 4.97, 4.43], [4.56, 6.21, 5.21], [4.9, 6.33, 9.86], [1.39, 7.18, 5.8], [7.64, 5.19, 8.28], [2.23, 5.32, 3.28], [6.99, 4.39, 5.58], [6.76, 5.44, 3.19], [5.31, 0.54, 7.98]], "Hf": [[2.67, 10.03, 5.99], [1.46, 2.28, 4.17], [0.05, 3.61, 1.78], [8.67, 1.52, 3.52], [2.64, 7.88, 8.64], [0.52, 6.53, 1.08], [8.14, 8.81, 1.91], [9.98, 9.92, 6.21], [5.05, 2.15, 5.15], [6.47, 9.56, 5.18], [2.0, 1.86, 8.33]], "N": [[1.1, 4.7, 0.15], [2.26, 3.51, 2.67], [0.08, 2.8, 8.25], [8.07, 3.67, 6.87], [0.87, 8.88, 5.02], [0.6, 3.78, 5.43], [6.46, 9.54, 7.6], [2.68, 5.85, 5.08], [7.92, 5.61, 4.56], [1.14, 0.37, 7.07]], "O": [[3.15, 2.79, 5.46], [9.31, 8.77, 7.92], [5.91, 1.9, 6.92], [8.3, 8.69, 5.41], [4.87, 1.51, 3.22], [7.43, 1.58, 2.05], [9.23, 5.37, 0.93], [2.89, 9.07, 10.28], [0.84, 0.69, 9.89], [9.7, 1.41, 5.46], [7.43, 6.64, 7.18], [2.93, 8.2, 6.61], [0.43, 5.37, 3.02], [1.47, 9.09, 1.9], [4.73, 7.32, 0.92], [4.56, 4.58, 9.65], [6.77, 4.39, 1.78], [9.35, 5.61, 8.7], [9.76, 7.72, 2.37], [9.31, 10.04, 3.08], [2.41, 0.5, 4.13], [2.52, 3.93, 7.83], [6.3, 3.45, 4.09], [6.53, 9.0, 3.17], [7.14, 6.91, 1.96], [5.45, 7.7, 5.68], [1.09, 6.98, 7.57], [7.12, 3.71, 9.26], [2.95, 0.82, 1.52], [8.01, 9.23, 0.02], [5.86, 1.57, 9.29], [4.91, 2.85, 1.14], [2.37, 6.62, 2.06], [5.17, 6.23, 3.5], [4.63, 0.09, 5.37], [7.14, 0.92, 4.79], [10.14, 6.44, 5.51], [2.93, 6.32, 9.72], [4.7, 7.38, 8.44], [3.57, 0.49, 7.82], [4.03, 8.9, 2.73], [6.76, 6.14, 9.7], [2.77, 2.68, 10.05], [9.15, 3.53, 3.42], [9.48, 2.84, 0.19], [8.42, 0.96, 8.53], [5.34, 4.85, 6.03], [0.24, 1.73, 2.62], [0.5, 7.74, 9.94]]}}, "density": {"method": "The volume that VASP's r²SCAN+rVV10 gave after the learned potential's quench.", "known_error": "It was 4% from the measured density (root mean square) in 45 oxide glasses and dense films.", "g_per_cm3": 5.33}, "thermal_conductivity": {"method": "Calculated by the harmonic theory of Allen and Feldman, in r²SCAN+rVV10 without spin, by our plane-wave PAW DFT code. That relaxed the cell's atoms again at its volume, to 0.003 eV/Å, and found its force constants by perturbation theory, at 500 eV and Γ. They were interpolated to 4×4×4 wavevectors, with the long-ranged forces of the Born charges. A mode's diffusivity sums its couplings to the others by the heat flux, and we gave that sum's delta function a Gaussian's standard deviation of 1.5 meV, which is four spacings of the lower half of the modes. The modes have Bose–Einstein statistics, and the structure is frozen at every temperature. Anharmonicity, the long free paths of sound waves, any electrons' heat and a film's interfaces are left out.", "known_error": "It usually reads low, and it failed its check on films. For about 55 bulk oxide glasses at room temperature, it gave a median 0.8 of the measured value, and 0.65 to 1.1 for eight in ten. About a quarter of those were measured as diffusivities, which we multiplied by our own heat capacities. For 19 oxide and nitride films the median was 0.8 too, but that range was 0.5 to 1.6, and it predicted the changes between one laboratory's films no better than assuming none. In–Zn and In–Ga–Zn oxides read 0.45 to 0.75, and no oxide of Hf or Zr could be checked. Other temperatures are nearly unchecked, and the cold values can be much lower still, as Si₃N₄'s was at 100 K.", "at_300_k_w_per_m_k": 0.997, "along_x_y_and_z_at_300_k_w_per_m_k": [1.03, 0.975, 0.98], "by_temperature_w_per_m_k": {"100 K": 0.379, "150 K": 0.593, "200 K": 0.766, "250 K": 0.898, "300 K": 0.997, "400 K": 1.13, "500 K": 1.2, "600 K": 1.25}}, "dielectric_response": {"method": "Perturbation theory in r²SCAN+rVV10 by our DFT code, on a shifted 2×2×2 mesh, with the ions' part from the harmonic modes at Γ. One soft mode can dominate that part in a cell.", "known_error": "These weren't themselves checked against measurements. In 356 oxide cells both constants were a median 2% above those of a method in VASP, whose static constant erred by about 25% against measured oxides. That one was 1.6 to 1.8 times too high for five of nine films with much La or Zr, and only 0.4 to 0.6 of the four highest measured constants, those of Nb₂O₅, SrTa₂O₆, LaLuO₃ and a bismuth borate.", "electronic_dielectric_constant": 3.57, "static_dielectric_constant": 13.1, "mean_born_charges_e": {"Al": 2.81, "Hf": 4.46, "N": -2.41, "O": -2.12}}, "run_times": ["r²SCAN+rVV10 relaxation, perturbation theory with a field and Allen–Feldman sums in our DFT code (98 atoms): 490 s on 16 vCPUs (AMD EPYC)."]}